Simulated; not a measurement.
{"formula": "AgScV2O7", "space_group": "C2", "property": "Pockels effect", "method": {"name": "r²SCAN perturbation theory for χ⁽²⁾, the Raman tensors, the Born charges and the vibrations at Γ, in a clamped cell at 0 K and at low optical frequency", "program": "The DFT code, with our own scripts for combining those by Veithen, Gonze and Ghosez's formula", "known_error": "The error of these figures isn't known, since our tests against measurement counted no such run."}, "notes": ["The remaining notes are on the crystal's structure and ground state.", "r²SCAN puts Cu's and Ag's filled d levels too high, so such a compound's gap is typically 0.8 to 1.5 eV too narrow, and can close."], "caution": "Some of these results are doubtful; see the notes after them.", "values": {"largest_r_pm_per_V": null, "largest_n3r_pm_per_V": null, "largest_n3r_over_the_permittivity_along_the_field_pm_per_V": null}, "structure": {"cell": {"a": 7.296, "b": 8.554, "c": 4.951, "beta": 103.48}, "sites": [["Ag", "2a", 0, 0, 0], ["Sc", "2a", 0, 0.6077, 0], ["V", "4c", 0.2082, 0.2661, 0.4141], ["O", "2b", 0, 0.1931, 0.5], ["O", "4c", 0.1252, 0.7846, 0.2859], ["O", "4c", 0.1613, 0.4393, 0.2528], ["O", "4c", 0.2239, 0.635, 0.8028]], "relaxed_in": "r²SCAN", "starting_structure": "a calculated one from the Open Quantum Materials Database"}, "ground_state": {"method": "r²SCAN", "program": "dft", "energy_above_hull_meV_per_atom": 0, "magnetic_order": "none"}, "notes_on_the_results": {"notes": ["This run failed a check, so its figures are only in these notes, as calculated, and aren't given as values. The polar vibrations' springs are so weak, above all that of the one at 30 cm⁻¹, that an error of 0.06 eV/Å² in the force constants could change the result by more than a quarter. That vibration's kinetic energy is 70% Ag, 14% O and 12% V.", "The electrons' response keeps r²SCAN's own gap, which is about 2.1 eV on its k-mesh, though a mesh can miss the band edges. The cell is clamped, as above its acoustic resonances, so the part that a piezoelectric strain adds is left out.", "r in pm/V, with its electrons' and its ions' parts in brackets, and x along a, y along b and z normal to both: r₄₁ = −5.62 (−0.93, −4.70), r₄₃ = +4.08 (−0.22, +4.30), r₂₂ = +3.93 (+0.95, +2.98), r₆₁ = +1.83 (+0.21, +1.62), r₆₃ = −1.79 (−0.98, −0.82), r₅₂ = +1.05 (−0.90, +1.95), and the other independent entries are smaller.", "The largest coefficient for any polarisation of the light and direction of the field is 7.67 pm/V, for light polarised at θ = 50° from z and φ = 106° from x, and a field at θ = 55° from z and φ = 160° from x. The clamped permittivity along that field is 18.2.", "Of that coefficient, taken as positive, the electrons give +0.97 pm/V and the ions +6.70. The ions' largest part comes from the vibration at 30 cm⁻¹ (+6.45 pm/V, with its kinetic energy 70% on Ag, 14% on O and 12% on V). An assumed error of 0.06 eV/Å² in the force constants could change the largest r by about 2.15 pm/V.", "The electrons' refractive index n at low frequency is 2.097 for light polarised at θ = 64° from z and φ = 180° from x; 2.100 along b; 2.225 at θ = 26° from z and φ = 0° from x (x lies along a, and z is normal to a and b). A field E changes the refractive index n by −n³rE/2.", "The product n³r reaches 74.3 pm/V, for about the same light and field as r.", "The ratio of n³r to the clamped permittivity along the field reaches 4.49 pm/V, for light polarised at θ = 50° from z and φ = 96° from x, and a field at θ = 74° from z and φ = 132° from x. There n is 2.135, the clamped permittivity is 14.3, and r is 6.60 pm/V, of which the electrons give +0.98 pm/V and the ions +5.62. The ions' largest part comes from the vibration at 30 cm⁻¹ (+4.30 pm/V, with its kinetic energy 70% on Ag, 14% on O and 12% on V). An assumed error of 0.06 eV/Å² in the force constants could change the r in the largest n³r over the permittivity by about 1.49 pm/V."]}, "run_times": {"this_property": ["r²SCAN DFPT Raman tensors and χ⁽²⁾ with their ground state (11 atoms, 80 k-points, further k-points of its own for the field's response): 43 s on 16 vCPUs (AMD EPYC).", "r²SCAN DFPT Γ-point phonons, permittivity and Born charges with their ground state (11 atoms, 120 k-points, further k-points of its own for the field's response): 35 s on 16 vCPUs (AMD EPYC).", "Together these used 21 vCPU-minutes."]}}